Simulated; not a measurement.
{"formula": "Zr2Bi", "space_group": "Cmcm", "property": "magnetic ground state among collinear orders", "method": {"name": "r²SCAN", "program": "dft", "known_error": "On metals with no moment on V to Ni or in an f shell in our tests, it told rightly whether a magnet has a net moment or is an antiferromagnet in 4 of 7, gave moments to 7 of 18 that have no magnetic order, and made weak magnets' moments several times too large. Its competing phases and elements may have used any of our builds. Put on one zero, their energies agreed within 0.13 meV per atom in nine of ten, but about one magnetic run in fifty ended in another state."}, "notes": ["The moments are spins alone, and a site's is that within a sphere whose radius is about 0.4 of its atom's shortest bond.", "A label such as Zr1 counts that element's sites, in the structure's order.", "The values with spin–orbit coupling rest on a further run, with no atom moved and the spins started along c. All the others leave it out."], "caution": "Some of these results are doubtful; see the notes after them.", "values": {"magnetic_order": "ferromagnetic", "kind_of_order_is_decided_in_this_method": false, "net_moment_μB_per_formula_unit": 0.52, "magnetisation_T": 0.087, "site_moments_μB": {"Zr1": 0.25, "Zr2": 0.12}, "spin_polarisation_at_fermi_level_percent": -5, "with_spin_orbit": {"sizes_of_spin_moments_μB": {"Zr": {"from": 0.13, "to": 0.23}}, "net_spin_moment_μB_per_formula_unit": 0.52}, "without_it_on_the_same_k_points": {"sizes_of_spin_moments_μB": {"Zr": {"from": 0.13, "to": 0.23}}, "net_spin_moment_μB_per_formula_unit": 0.52}, "list_of_orders": [{"order": "parallel spins", "energy_meV_per_magnetic_atom": 0}, {"order": "spins opposed in all of the Zr1–Zr1 pairs at 3.89 Å and half at 6.10 Å", "energy_meV_per_magnetic_atom": 1.5}, {"order": "spins opposed in none of the Zr1–Zr1 pairs at 3.89 Å and all at 6.10 Å", "energy_meV_per_magnetic_atom": 5.2}, {"order": "no moments", "energy_meV_per_magnetic_atom": 9.0}]}, "structure": {"cell": {"a": 3.889, "b": 14.645, "c": 4.918}, "sites": [["Zr", "4c", 0, 0.0712, 0.25], ["Zr", "4c", 0, 0.7417, 0.25], ["Bi", "4c", 0, 0.4023, 0.25]], "relaxed_in": "r²SCAN", "starting_structure": "a calculated one from the Open Quantum Materials Database"}, "ground_state": {"method": "r²SCAN", "program": "dft", "energy_above_hull_meV_per_atom": 53}, "notes_on_the_results": {"notes": ["By their coarse meshes of k-points, the list's energies can be several meV off.", "The polarisation is averaged over about 0.1 eV, and is negative since it favours the minority spin.", "The crystal lies 53 meV per atom above another structure of this formula, one built by analogy with a form of Zr₂Sb, in space group I4/mmm.", "The magnetic order is undecided, since the lowest states are too close to rank with confidence. One of them has opposed spins and no net moment, and the values are for another. DFT often gives a metal weak moments that the real one lacks, so this one's may not be real.", "This is the lowest state found from nine collinear starts. The list's distances and energies, per magnetic atom, are from rougher runs with fewer k-points, on the structure relaxed from parallel spins. With the two compared states relaxed and with the full k-points, the best other state lies 2.5 meV per magnetic atom higher. The atoms that count as magnetic here are half of the Zr."]}}